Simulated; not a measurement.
{"formula": "Mn(IO3)2", "space_group": "P2_1", "property": "electronic permittivity and Born charges", "method": {"name": "HSE06 perturbation theory, with the ions held, on the structure from r²SCAN, in its magnetic order", "program": "dft", "known_error": "In our tests of HSE06 on 15 magnetic insulators, beside four in which it gave no value or didn't finish, the electronic permittivity was typically 6% from the measured one, and no crystal's mean error was much over 10%, except in two compounds of Eu, whose values were 20 and 51% too high."}, "notes": ["The indices and the reflectance, at normal incidence, hold well below the gap and above the vibrations, and the polarisability is by Clausius and Mossotti's relation. A single permittivity is a mean over directions, and the single index and the reflectance follow from the mean electronic permittivity. The principal indices are listed lowest first, and the birefringence is their spread.", "Tensors have x along a and y in the plane of a and b, and a Born tensor is that of the atom at its site's listed position, with a row for each direction of the field. An element's sites are numbered in the structure's order.", "The structure's stability wasn't tested in HSE06.", "The values leave out spin–orbit coupling.", "The remaining notes are on the crystal's structure and ground state.", "r²SCAN can choose the wrong magnetic order, or give one to a crystal that really has none."], "caution": "The crystal's structure or ground state is in some doubt; see the notes after the results.", "structure": {"cell": {"a": 5.62, "b": 5.108, "c": 9.676, "beta": 90.3}, "sites": [["Mn", "2a", 0.233, 0, 0.2445], ["I", "2a", 0.2622, 0.5695, 0.5671], ["I", "2a", 0.268, 0.0857, 0.8992], ["O", "2a", 0.0102, 0.2337, 0.3787], ["O", "2a", 0.0937, 0.2836, 0.7787], ["O", "2a", 0.1542, 0.2139, 0.0616], ["O", "2a", 0.3356, 0.7772, 0.4204], ["O", "2a", 0.4535, 0.7681, 0.1072], ["O", "2a", 0.4635, 0.7237, 0.6914]], "relaxed_in": "r²SCAN", "starting_structure": "a calculated one from the Materials Project"}, "values": {"electronic_permittivity": 3.69, "refractive_index": 1.92, "principal_refractive_indices": [1.795, 1.972, 1.992], "birefringence": 0.197, "reflectance_below_the_gap": 0.1, "electronic_polarisability_Å3_per_formula_unit": 15.7, "electronic_permittivity_tensor": [[3.89, 0, 0.02], [0, 3.22, 0], [0.02, 0, 3.96]], "born_charges_e": [{"site": "Mn", "mean": 2.75, "tensor": [[3.06, 0, -0.37], [-0.02, 2.06, -0.18], [0.39, 0, 3.12]]}, {"site": "I1", "mean": 3.68, "tensor": [[4.11, -0.02, -0.03], [0.02, 3.07, -0.41], [-0.36, -0.2, 3.87]]}, {"site": "I2", "mean": 3.45, "tensor": [[3.49, -0.13, 0.29], [0.03, 2.86, -0.48], [0.18, -0.24, 4.0]]}, {"site": "O1", "mean": -1.68, "tensor": [[-2.39, -0.77, 0.4], [-0.1, -1.3, -0.31], [0.2, -0.15, -1.34]]}, {"site": "O2", "mean": -1.69, "tensor": [[-1.5, 0.72, -0.42], [0.16, -1.41, 0.61], [-0.55, 1.2, -2.15]]}, {"site": "O3", "mean": -1.58, "tensor": [[-1.32, 0.39, 0.53], [0.17, -1.07, 0.4], [0.39, -0.36, -2.34]]}, {"site": "O4", "mean": -1.7, "tensor": [[-1.53, -0.57, 0.31], [-0.46, -1.56, 0.57], [0.35, 1.18, -2.0]]}, {"site": "O5", "mean": -1.59, "tensor": [[-2.15, 1.13, -0.15], [0.51, -1.35, 0.21], [-0.08, 0.05, -1.27]]}, {"site": "O6", "mean": -1.66, "tensor": [[-1.78, -0.17, -0.55], [0.25, -1.3, -0.16], [-0.52, -0.59, -1.88]]}]}, "ground_state": {"method": "r²SCAN", "program": "dft", "energy_above_hull_meV_per_atom": 75, "magnetic_order": "antiferromagnetic"}, "notes_on_the_results": {"notes": ["The remaining notes are on the crystal's structure and ground state.", "Learned potentials relaxed some other structures of this formula and put them higher, and DFT didn't calculate them, so one may still be lower.", "Without a U, the gap in r²SCAN of a compound with moments on an open d shell can be several times too narrow."]}, "run_times": {"this_property": ["HSE06 single point (18 atoms, 18 k-points, spin-polarised): 38 s on 16 vCPUs (AMD EPYC).", "HSE06 DFPT permittivity and Born charges with their ground state (18 atoms, 18 k-points, further k-points of its own for the field's response, spin-polarised): 8.6 min on 32 vCPUs (AMD EPYC).", "Together these used 4.7 vCPU-hours."]}}